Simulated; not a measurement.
{"formula": "LaNi5P3", "space_group": "Cmcm", "property": "electric field gradients and quadrupole couplings", "method": {"name": "r²SCAN", "program": "our DFT code", "known_error": "In our tests on 74 crystals, 83 quadrupole couplings of various elements lay typically 10% from the measured ones, and within 25% four times in five, though small ones can be far off."}, "notes": ["The gradients are for atoms at rest. Vzz is the tensor's principal value of largest size. A coupling is the size of eQVzz/h, for the isotope's tabulated quadrupole moment Q (Stone, IAEA, INDC(NDS)-0833, 2021). A site's number counts its element's sites in the structure's order."], "caution": "Some of these results are doubtful; see the notes after them.", "structure": {"cell": {"a": 3.617, "b": 11.627, "c": 11.446}, "sites": [["La", "4c", 0, 0.1632, 0.25], ["Ni", "4a", 0, 0, 0], ["Ni", "8f", 0, 0.1982, 0.5682], ["Ni", "8f", 0, 0.4501, 0.1453], ["P", "4c", 0, 0.8845, 0.25], ["P", "8f", 0, 0.3815, 0.5374]], "relaxed_in": "r²SCAN", "starting_structure": "a measured one from the Crystallography Open Database"}, "values": {"sites": {"La": {"Vzz_1e21_V_per_m2": 4.32, "asymmetry": 0.11, "Vzz_axis": "along a", "isotope": "139La", "quadrupole_coupling_size_MHz": 21.5, "highest_NQR_line_MHz": 4.61}, "Ni1": {"Vzz_1e21_V_per_m2": -3.06, "asymmetry": 0.87, "isotope": "61Ni", "quadrupole_coupling_size_MHz": 12.0, "highest_NQR_line_MHz": 6.72}, "Ni2": {"Vzz_1e21_V_per_m2": -1.13, "asymmetry": 0.56, "isotope": "61Ni", "quadrupole_coupling_size_MHz": 4.44, "highest_NQR_line_MHz": 2.33}, "Ni3": {"Vzz_1e21_V_per_m2": -1.37, "asymmetry": 0.5, "isotope": "61Ni", "quadrupole_coupling_size_MHz": 5.38, "highest_NQR_line_MHz": 2.8}, "P1": {"Vzz_1e21_V_per_m2": 0.77, "asymmetry": 0.41}, "P2": {"Vzz_1e21_V_per_m2": -0.65, "asymmetry": 0.46}}}, "ground_state": {"method": "r²SCAN", "program": "our DFT code", "energy_above_hull_meV_per_atom": 0, "magnetic_order": "none"}, "notes_on_the_results": {"notes": ["The gradient at Ni1, Ni2 and Ni3 is less sure than the known error says. In our repeats of gradients over 0.3 × 10²¹ V/m² that passed our other checks, our DFT code's and VASP's sizes differed by over a quarter at 17 of 48 sites of Ni and 12 of 44 of Ir, against 4% of all others.", "At Ni1, Ni2, Ni3, P1 and P2, a coarser mesh of k-points may change the gradient by up to a quarter, or by 0.04 × 10²¹ V/m² where it is small.", "Where the asymmetry is near 1, Vzz's sign and axis say little."]}, "run_times": {"this_property": ["Our DFT code, r²SCAN single point with electric field gradients, 2 runs (18 atoms): 25 s (450 k-points) and 34 s (768 k-points) on 16 vCPUs (AMD EPYC)."]}}